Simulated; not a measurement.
{"formula": "Ti4C", "space_group": "R-3m", "property": "Bader charges", "method": {"name": "r²SCAN, with Bader's analysis of the density", "program": "our DFT code", "known_error": "In our tests on over 100 crystals, our DFT code's and VASP's mean charges of an element differed by 0.01 e in the median, and by about 0.3 e at most, in perchlorates, where our DFT code's match a calculation with all the electrons."}, "notes": ["Sites are numbered by element in the order of the structure's list, and are given only where an element's atoms differ by 0.05 e or more.", "A Bader charge is not an oxidation state: in a salt it's usually smaller, and in an alloy it also counts how the atoms share the space.", "Our own script averages the atoms' charges, and gives any maximum of the density on a bond between two like atoms of a non-metal or metalloid to those atoms.", "Electrons between the atoms, as in an electride, count as an atom's unless the density has a maximum there."], "caution": "The crystal's structure or ground state is in some doubt; see the notes after the results.", "values": {"mean_charges_e": {"Ti": 0.51, "C": -2.05}, "charges_of_unlike_sites_e": {"Ti1": -0.14, "Ti2": 1.17}, "mean_basin_volumes_Å3": {"Ti": 15.7, "C": 12.8}}, "structure": {"cell": {"a": 3.009, "c": 28.856}, "sites": [["Ti", "6c", 0, 0, 0.2057], ["Ti", "6c", 0, 0, 0.3744], ["C", "3a", 0, 0, 0]], "relaxed_in": "r²SCAN", "starting_structure": "a calculated one from the Alexandria database"}, "ground_state": {"method": "r²SCAN", "program": "our DFT code", "energy_above_hull_meV_per_atom": 80, "magnetic_order": "antiferromagnetic"}, "notes_on_the_results": {"notes": ["The remaining notes are on the crystal's structure and ground state.", "The crystal's relaxation began in space group C2/m with 5 atoms in the primitive cell, and ended within 0.03 Å of the higher symmetry of space group R-3m.", "DFT often gives a metal weak moments that the real one lacks, so this one's may not be real.", "In its magnetic order, a distortion strains the crystal by up to 0.3%, which is averaged out in the structure that is given."]}, "run_times": {"this_property": ["Our DFT code, r²SCAN single point with Bader charges (10 atoms, 640 k-points, spin-polarised): 54 s on 16 vCPUs (AMD EPYC)."]}}